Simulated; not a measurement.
{"formula": "FrRbCu2Te2", "space_group": "Cm", "property": "refractive index and optical absorption", "method": {"name": "r²SCAN+rVV10 by independent particles, moved to HSE06's gap, without excitons, local fields, phonons or spin–orbit coupling", "program": "dft", "known_error": "In our tests on 54 crystals with direct gaps over 1.2 eV, it missed the refractive index measured below the gap by 3% on average, while Abbe numbers were about a quarter too high, and absorption near the edge was often only half the measured."}, "notes": ["If p, d or f levels of Te form a band edge, spin–orbit coupling mixes them, which can brighten a weak or forbidden transition, though not one that parity forbids, and can shrink the spread between polarisations.", "The onsets share the error of HSE06's gap. In our tests on 80 compounds of Cu or Ag, HSE06 missed the measured gap by 0.35 eV on average, and was usually too narrow.", "The remaining notes are on the crystal's structure and ground state.", "Nearly all the compounds of Fr from which the hull is built are copies of like elements' compounds, so a missing competing phase is likelier than usual.", "r²SCAN+rVV10 puts Cu's and Ag's filled d levels too high, so such a compound's gap is typically 0.6 to 1.1 eV too narrow, and can close."], "caution": "Some of these results are doubtful; see the notes after them.", "values": {"refractive_index_at_long_wavelengths": 2.38, "electronic_permittivity": 5.68, "refractive_index_at_589_nm": 2.62, "refractive_index_at_589_nm_by_polarisation": {"at 33° from c": 2.23, "along b": 2.77, "at 46° from a": 2.82}, "birefringence_at_long_wavelengths": 0.434, "birefringence_at_589_nm": 0.588, "abbe_number": null, "onset_of_direct_absorption_at_1_per_μm_eV": 1.71, "onset_above_band_gap_eV": 0.46, "onset_of_direct_absorption_at_10_per_μm_eV": 2.97, "direct_absorption_at_589_nm_per_μm": 1.8, "efficiency_of_an_ideal_solar_cell_0.5_μm_thick_by_direct_absorption_percent": 23.1}, "structure": {"cell": {"a": 14.291, "b": 4.354, "c": 6.668, "beta": 102.93}, "sites": [["Fr", "2a", 0, 0, 0], ["Rb", "2a", 0.1946, 0, 0.5993], ["Cu", "2a", 0.3133, 0, 0.2176], ["Cu", "2a", 0.8784, 0, 0.379], ["Te", "2a", 0.4671, 0, 0.5148], ["Te", "2a", 0.7273, 0, 0.0753]], "relaxed_in": "r²SCAN+rVV10", "starting_structure": "a guess, made by putting other elements into another crystal's structure, with its cell estimated from like compounds, by learned potentials and a fit to DFT's volumes"}, "ground_state": {"method": "r²SCAN+rVV10", "program": "dft", "energy_above_hull_meV_per_atom": 11, "magnetic_order": "none"}, "notes_on_the_results": {"notes": ["Every transition is moved up by 0.53 eV, which makes the least direct gap 1.30 eV, as in HSE06. The band gap in HSE06 is 1.25 eV, and without phonons nothing is absorbed between the two.", "The transition across r²SCAN+rVV10's least direct gap, at Γ, is weak: its Kane energy 2|p|²/m is 0.69 eV, as a mean over polarisations. The first transition at that point whose mean Kane energy is 1 eV or more lies 0.72 eV higher.", "Direct absorption that is under 1 per μm, but can still matter in a thick piece, begins at the least direct gap of 1.30 eV.", "Some polarisation reaches 1 per μm at 1.32 eV, and at 3.02 eV all of them do, a spread of 1.70 eV. The first polarisation lies along b and the last at 31° from c, 90° apart.", "Up to 8 eV, the mean ε₂, smoothed by 0.1 eV, has peaks of 7.1 at 4.1 eV and 7.1 at 5.2 eV.", "Light of 589 nm lies above the direct gap, so the index there is the real part of a complex one, which we haven't tested and which can change fast with the wavelength. The mean index rises by 0.1990 from 656 to 486 nm, for an Abbe number of 8.1, which doesn't count, since the crystal absorbs at or near those wavelengths.", "Sunlight (AM1.5G) offers 37.5 mA/cm² above the band gap of 1.25 eV, of which a film 500 nm thick on a mirror, with no reflection at its front, absorbs 26.4 by direct transitions. With only the radiative loss of a perfect absorber with that gap, a film's efficiency would be 23.1%.", "Spin–orbit coupling, which is left out, narrows the least direct gap by 0.06 eV, and may move the onsets by as much."]}, "run_times": {"this_property": ["HSE06 single point with band energies (6 atoms, 80 k-points, bands at 2 k-points): 40 s on 16 vCPUs (Intel Xeon).", "r²SCAN+rVV10 single point with independent-particle optics, 2 runs (6 atoms, 160 k-points): 2.1 min (1 k-point for the optics, 11 empty bands) and 14 min (36 empty bands, k·p interpolation between the k-points) on 4 vCPUs (Intel Xeon).", "Together these used 76 vCPU-minutes."]}}